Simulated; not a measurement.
{"formula": "Sc2Ga2Te", "space_group": "R-3m", "property": "phonon-limited electrical resistivity", "method": {"name": "Harmonic phonons and their coupling to the electrons by linear response in r²SCAN, without spin–orbit coupling, and then the Boltzmann equation, whose result our own script scales to the converged plasma energy", "program": "dft", "known_error": "In our tests it gave 0.35 to 1.6 times the measured resistivities of 37 compounds, and typically 0.85 times."}, "notes": ["The mesh of phonons stands for a supercell 12 Å wide. The electrons' smearing of 0.4 eV, with which the phonons were calculated, can hide a weak charge-density wave. For the sums over the Fermi surface, the phonons and their coupling were interpolated onto a much denser mesh.", "The resistivity that is given without an axis is the inverse of the conductivity's mean over directions, the mean free path is a mean too, and the plasma energy a root mean square.", "In our tests on 20 superconductors, λ in r²SCAN was typically 1.5 times the value inferred from experiment."], "caution": "Some of these results are doubtful; see the notes after them.", "values": {"resistivity_300K_microohm_cm": 24, "resistivity_by_axis_300K_microohm_cm": {"a": 22, "c": 28}, "resistivity_rise_300K_percent_per_K": 0.37, "resistivity_77K_microohm_cm": 3.2, "resistivity_of_8nm_wire_along_best_of_three_axes_300K_microohm_cm": 80, "current_weighted_mean_free_path_300K_nm": 21, "drude_lifetime_300K_fs": 36, "electronic_thermal_conductivity_by_wiedemann_franz_300K_W_per_m_K": 31, "plasma_energy_eV": 2.4, "plasma_energy_by_axis_eV": {"a": 2.4, "c": 2.4}, "root_mean_square_fermi_speed_1e6_m_per_s": 0.54, "states_of_both_spins_at_fermi_level_per_eV_per_atom": 0.16, "electron_phonon_coupling_lambda": 0.11, "transport_electron_phonon_coupling": 0.12, "phonon_energy_below_which_half_of_the_transport_coupling_lies_meV": 23, "phonon_energy_below_which_half_of_the_resistivity_at_77K_lies_meV": 17}, "structure": {"cell": {"a": 4.054, "c": 22.518}, "sites": [["Sc", "6c", 0, 0, 0.4156], ["Ga", "6c", 0, 0, 0.1828], ["Te", "3a", 0, 0, 0]], "relaxed_in": "r²SCAN", "starting_structure": "a guess, made by putting other elements into another crystal's structure, and relaxing or resizing it with learned potentials"}, "ground_state": {"method": "r²SCAN", "program": "dft", "energy_above_hull_meV_per_atom": 3, "magnetic_order": "none"}, "notes_on_the_results": {"notes": ["In μΩ cm, the resistivity is 1207 times the transport coupling, λ_tr, over the square of the plasma energy in eV, times 0.94 for how fully 300 K excites the phonons, and times 0.99 for the rest: the current favours the states that scatter least, and the bands change within kT of the Fermi level. The rise with temperature and the value at 77 K are by Ziman's formula, which at 77 K lay 10 to 80% above the full Boltzmann equation in our tests.", "The wire is a square one along a, the best of three directions at right angles, whose walls scatter every electron diffusely. Wires in other directions may differ: in our two tests on cubic metals, they gave up to 7% more in NiAl, and about twice as much in ReO₃.", "The mean free path isn't scaled to the converged plasma energy, and its convergence with the mesh for the Fermi surface wasn't checked. With an eighth of the points on the mesh for the Fermi surface, the resistivity comes out within 1%, and the wire's differs by under 1%. The full mesh's density of states is within 3% of the converged one. The phonons' own mesh wasn't refined. At q = (0, 0, 1.5) and q = (0.5, 0, 0.5) in the reciprocal axes of the cell that is given, where a distortion would double the primitive cell, the phonons are merely interpolated, so an instability there could be missed."]}, "run_times": {"this_property": ["r²SCAN single point, 2 runs (5 atoms): 7 s (100 k-points) and 20 s (864 k-points) on 4 vCPUs (Intel Xeon).", "r²SCAN relaxation (5 atoms, 392 k-points, 2 steps): 13 s on 4 vCPUs (Intel Xeon).", "r²SCAN DFPT electron–phonon coupling with its ground state, Boltzmann resistivity and Eliashberg equations (5 atoms, 432 k-points, 16-point q-mesh, 8,192-point fine k- and q-mesh): 4.3 min on 60 vCPUs (Intel Xeon).", "Together these used 4.3 vCPU-hours."]}}